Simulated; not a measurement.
{"formula": "Ba2YbInSe5", "space_group": "Cmc2_1", "property": "magnetic ground state among collinear orders", "method": {"name": "r²SCAN+rVV10", "program": "dft", "known_error": "On compounds of Ce, Yb and the actinides in our tests, it told rightly whether a magnet has a net moment or is an antiferromagnet in 29 of 41, and gave moments to 30 of 43 that have no magnetic order. Its competing phases and elements may have used any of our builds. Put on one zero, their energies agreed within 0.13 meV per atom in nine of ten, but about one magnetic run in fifty ended in another state."}, "notes": ["The moments are spins alone, and a site's is that within a sphere whose radius is about 0.4 of its atom's shortest bond.", "The values with spin–orbit coupling rest on a further run, with no atom moved and the spins started along c. All the others leave it out.", "r²SCAN binds trivalent Yb too weakly, by about 0.6 eV for each Yb atom beyond its usual error, and divalent YbCl₂ by 0.4, in our tests against measurement. It also puts Yb's filled 4f levels too high, which narrows the gap of a compound of divalent Yb or closes it.", "r²SCAN+rVV10 can give a metal moments that are too large, or that the real one lacks, and can choose the wrong order."], "caution": "Some of these results are doubtful; see the notes after them.", "values": {"magnetic_order": "antiferromagnetic", "kind_of_order_is_decided_in_this_method": true, "net_moment_μB_per_formula_unit": 0.0, "site_moments_μB": {"Yb": [0.67, -0.67]}, "with_spin_orbit": {"sizes_of_spin_moments_μB": {"Yb": 0.59}}, "without_it_on_the_same_k_points": {"sizes_of_spin_moments_μB": {"Yb": 0.67}}, "list_of_orders": [{"order": "the ground state's order (spins opposed in all of the Yb–Yb pairs at 4.28 Å, half at 7.14 Å and half at 9.57 Å)", "energy_meV_per_magnetic_atom": -16.6}, {"order": "spins opposed in none of the Yb–Yb pairs at 4.28 Å, all at 7.14 Å and all at 9.57 Å", "energy_meV_per_magnetic_atom": -1.6}, {"order": "spins opposed in none of the Yb–Yb pairs at 4.28 Å, half at 7.14 Å and all at 9.57 Å", "energy_meV_per_magnetic_atom": -1.0}, {"order": "spins opposed in none of the Yb–Yb pairs at 4.28 Å, all at 7.14 Å and none at 9.57 Å", "energy_meV_per_magnetic_atom": -0.7}, {"order": "parallel spins", "energy_meV_per_magnetic_atom": 0}]}, "structure": {"cell": {"a": 4.28, "b": 18.653, "c": 13.274}, "sites": [["Ba", "4a", 0, 0.1189, 0], ["Ba", "4a", 0, 0.1323, 0.3679], ["Yb", "4a", 0, 0.2095, 0.6649], ["In", "4a", 0, 0.4473, 0.2442], ["Se", "4a", 0, 0.0506, 0.6306], ["Se", "4a", 0, 0.2935, 0.0262], ["Se", "4a", 0, 0.3113, 0.3117], ["Se", "4a", 0, 0.3569, 0.6812], ["Se", "4a", 0, 0.4959, 0.9167]], "relaxed_in": "r²SCAN+rVV10", "starting_structure": "a calculated one from the Materials Project"}, "ground_state": {"method": "r²SCAN+rVV10", "program": "dft", "energy_above_hull_meV_per_atom": 0}, "notes_on_the_results": {"notes": ["By their coarse meshes of k-points, the list's energies can be several meV off.", "Spins are opposed in all of the Yb–Yb pairs at 4.28 Å. The spins form (110) layers 1.8 to 2.4 Å apart, two up and two down.", "This is the lowest state found from eight collinear starts. The list's distances and energies, per Yb, are from rougher runs with fewer k-points, on the structure relaxed from parallel spins. With the full k-points, and relaxed only where that promised a gain, this state lies 17.0 meV per Yb below parallel spins. Relaxing this order promised next to no gain, so its structure is the one to which the parallel start relaxed. The list leaves out further states, from −0.7 up.", "With an open 4f shell on Yb, the crystal may really have a gap: in our tests r²SCAN left none in NaYbS₂, to which HSE06 gave 2.2 eV.", "Spin–orbit coupling takes the ground state's density of states at the Fermi level from 0.17 to 0.52 per eV per atom. So large a change may come from a sharp peak, and is then unreliable."]}}